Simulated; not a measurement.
{"film": "amorphous sp²-bonded BN", "gas": "H₂", "method": "Plane-wave PAW DFT in VASP 6.6.1, at Γ, in fixed periodic cells with one neutral molecule or atom of the gas. The learned potential PET-MAD-S 1.6, with D3, proposed the sites and paths, and chose the optimiser's steps. Any structure here was then relaxed on r²SCAN+rVV10's own forces, with a cutoff of 400 eV and VASP's standard PAW datasets for most non-metals. Those settings also gave the vibrations, and leave multiple bonds such as N₂'s about 1% too long. Energies are single points at those structures, with more accurate datasets and a cutoff of 600 eV, in r²SCAN+rVV10, rev-vdW-DF2, PBE0-D3(BJ) and r²SCAN. The last lacks long-range dispersion, and any of them may prefer another site or path than the first's. Spin is assumed to be absent. Energies have no zero-point or thermal term, unless they say so.", "cells": "The film is modelled by 5 periodic cells, with no surface, which were chosen from 12 for a low energy and a wide gap. Each was built from chosen groups, with no dangling bond, by Wooten, Winer and Weaire's bond switching on our own rough springs, at a chosen 2.1 g/cm³, so its chemistry is assumed, and a deposited film has more defects. The learned potential PET-MAD-S 1.6 then relaxed each, with or without a brief anneal, and kept whichever of 20 or more local disturbances lowered it, and r²SCAN+rVV10 relaxed it to zero stress. This case tried 5 of them, with their atoms relaxed again in VASP.", "check_against_measurements": "This case has no verdict of its own. r²SCAN+rVV10's medians, with zero-point energy, were compared with measurements by marks that were set beforehand. Plain, melt-quenched amorphous SiO₂ passes, against silica glass. For He, Ne, H₂, O₂, Ar and N₂ the barriers to diffusion are off by 0.11 eV (14%) on average, and the permeabilities, at 200 to 1,000 °C, by a factor of 5. With Kr too, the permeabilities' activation energies are off by 0.16 eV (19%). Ar's barriers are too high, and O₂'s and N₂'s too low. SiO₂ of ordinary density that was built by bond switching is too open: its permeabilities are about 30 times too high, and their activation energies just miss their mark of 25%. A looser set of four barriers to diffusion, whose real films may differ from these cells, is off by 44%, and misses its mark of 35%. He's in amorphous ZrSiO₄ is within 1%, and water's is too low by under 10% in SiO₂ and by about a quarter in porous SiCOH, but H₂'s in hydrogenated carbon is six times too high. Against membranes that probably have pores or defects, with no mark, the activation energies of He and H₂ in SiC:H are six to eight times too high, and in the most methylated SiCOH, He's is about 20% too high and CO₂'s a third of the measured one. So a deposited film may pass a gas far more easily than these cells do.", "known_errors": "These are of the barrier to permeation in r²SCAN+rVV10, with percentages of the values' mean size. A case's cells scatter by 0.42 eV (37%) on average, as a standard deviation, so a median of five is itself rough. In cells of 22 films, nearly all of light elements, eight k-points or single points in a second code (our DFT code) each moved it by under 0.01 eV (under 1%) on average. Relaxing at the final settings moved it by 0.02 eV (1%), mostly through one cell that fell by a fifth. In the learned potential, eight copies of the cell with one molecule lowered it by 0.04 eV (3%) on average, and by up to 0.12 eV, in the 20 that converged. A harder search from another seed gave the same value, to 0.03 eV, in 24 of 28 cells, a lower one in two, a higher one in one, and no path in one. ", "film_alone": {"atoms_in_a_cell": {"B": 66, "N": 66}, "density_g_per_cm3": 2.12, "median_gap_at_Γ_eV": {"r²SCAN+rVV10": 2.46, "rev-vdW-DF2": 1.95, "PBE0-D3(BJ)": 4.1, "r²SCAN": 2.49}}, "definitions": "A cell's path is the lowest that was found on which the gas can go on without end, in any one direction, through the periodic film. A window is a narrow place between two voids, and a top is a maximum of the energy along a path. The barrier to permeation is the highest top's energy minus the free gas's, and is negative where the whole path lies below that. The barrier to diffusion is that top's energy minus the cell's lowest site's, for a gas that has come to equilibrium among the sites. The gas has to stay whole, with no new covalent bond, though it may bind to a metal's ion, and H₂O, NH₃, HF and H₂ to any cation. Nothing here includes pinholes, cracks, grain boundaries, pores wider than a cell or transport after a reaction, any of which can carry far more in a real film. The potential searched the windows, dropping any hop in which the gas reacts, and it alone shows that a path joins up. DFT converged those of its tops that could be the highest, and their rivals, and then relaxed to both sides of the highest. A ring is a loop of the film's bonds at that top. The gas is followed in straight lines from the top to the minima on both sides, and may cross the smallest ring well before or after the top, which counts only if that ring is still whole. A larger ring is also named if one was found around the gas at the top. A top's lowest vibration is taken for the one along the path, and is left out. The gas's vibrations are harmonic, with the film held. One whose force constant is negative or under 0.05 eV/Å² is listed as soft, and is raised to that wherever it's used. The film's strain energy is that of its atoms as they stand, with the gas taken away, minus the relaxed film's. Two of the film's atoms count as bonded up to 0.33 Å beyond their covalent radii's sum, but not a metal to a metal, Si or Ge, nor two cations that only share an edge. A bond is listed as broken or made only if their distance also changes by more than 0.5 Å.", "cells_with_a_value": 5, "doubts": ["Some of these results are doubtful; see the notes after them."], "median_barrier_to_permeation_eV": {"r²SCAN+rVV10": 1.35, "rev-vdW-DF2": 1.19, "PBE0-D3(BJ)": 1.29, "r²SCAN": 1.48}, "methods_with_dispersion_agree_on_that": {"on_the_sign": true, "spread_eV": 0.16, "as_a_percent_of_r²SCAN+rVV10's": 12}, "median_barrier_to_diffusion_eV": {"r²SCAN+rVV10": 1.53, "rev-vdW-DF2": 1.38, "PBE0-D3(BJ)": 1.47, "r²SCAN": 1.55}, "r²SCAN+rVV10's_medians_with_the_gas's_zero-point_energy_eV": {"permeation": 1.5, "diffusion": 1.63}, "rough_permeability": {"about": "By transition-state theory at each cell's highest top alone: (kT/h) × (q_top/q_gas) × exp(−E/kT) × L²/(3V) ÷ RT. E is the barrier to permeation with no zero-point energy, L the path's repeat and V the cell's volume. q_top is the partition function of the gas's vibrations there, less the lowest, and q_gas the free ideal gas's in a unit volume, both from the bottoms of their wells. Every method takes r²SCAN+rVV10's vibrations. For a dilute gas, the flux through a film is this times the difference in pressure, divided by the thickness. It leaves out other paths and tops, tunnelling, the film's own motion and any change in the film on heating. It's therefore uncertain by a power of ten at best, and by many where the barrier is high, the film is cold or the cells differ.", "median_log10_of_mol_per_m_s_Pa": {"25 °C": {"r²SCAN+rVV10": -38.1, "rev-vdW-DF2": -35.4, "PBE0-D3(BJ)": -37.1, "r²SCAN": -40.3}, "200 °C": {"r²SCAN+rVV10": -29.0, "rev-vdW-DF2": -27.2, "PBE0-D3(BJ)": -28.4, "r²SCAN": -30.3}, "400 °C": {"r²SCAN+rVV10": -24.3, "rev-vdW-DF2": -23.1, "PBE0-D3(BJ)": -23.9, "r²SCAN": -25.3}}, "r²SCAN+rVV10's_in_each_cell": {"25 °C": [-38.1, -23.1, -53.5, -41.2, -22.2], "200 °C": [-29.0, -19.4, -38.8, -31.0, -18.8], "400 °C": [-24.3, -17.5, -31.4, -25.8, -17.1]}}, "by_cell": {"cell 1": {"search": "The potential tried 64 windows and relaxed 22 hops among 29 sites, in 24,046 force calls. The path repeats after 11.0 Å. DFT was run at 2 of its 3 tops, and at 1 of rival paths.", "highest_top": {"energy_above_the_free_gas_eV": {"r²SCAN+rVV10": 1.35, "rev-vdW-DF2": 1.19, "PBE0-D3(BJ)": 1.29, "r²SCAN": 1.48}, "r²SCAN+rVV10": {"it_is": "a converged saddle", "zero-point_energy_above_the_free_gas's_eV": 0.16, "gas's_wavenumbers_per_cm": [370, 550, 620, 1020, 4350], "gas's_bonds_Å": [0.741], "nearest_contacts_Å": "H···N 1.98, H···B 2.14, H···N 2.21, H···N 2.36, H···N 2.37, H···B 2.38", "gas's_Bader_charge": -0.03, "from_its_centre_to_the_untouched_film's_nearest_atom_Å": 1.66, "film's_largest_move_Å": "N 0.67", "film's_strain_energy_eV": 0.66, "film's_bonds_changed": {"made": {"B–N": 1}}, "gas's_atoms_from_its_centre_Å": "H 0.04 0.26 -0.26; H -0.04 -0.26 0.26", "film's_atoms_within_4_Å_of_that_centre": "N 0.49 -2.09 0.84; N -0.45 2.10 0.87; N 0.39 -1.67 -1.60; B -1.19 2.01 -0.36; B -0.80 1.22 2.02; B 0.04 -0.59 -2.48; B -0.10 -2.55 -0.54; N 0.84 0.66 -2.45; N 0.19 0.49 2.77; B 1.82 -1.71 -1.43; N -2.49 1.45 -0.17; B 1.97 -1.99 0.87; B 0.81 2.69 0.90; N -0.79 2.54 -1.74; B 2.24 0.49 -2.32; B 1.49 1.19 2.66; B -0.12 1.76 -2.79; B -0.08 -2.68 2.03; N -2.21 1.15 2.31; B -3.04 1.15 1.13; N 2.47 -2.44 -0.40; N 1.44 3.22 -0.29; N 3.22 1.70 0.32; N 2.71 -0.91 -2.29; N -0.85 -0.55 -3.60; N 1.43 2.62 2.28; B 0.08 -0.66 3.70; N 2.80 0.67 2.62; N -0.09 -2.09 3.37; N -0.75 -3.83 -0.69; N 3.00 -1.77 1.93"}}, "barrier_to_diffusion_eV": {"r²SCAN+rVV10": 1.53, "rev-vdW-DF2": 1.38, "PBE0-D3(BJ)": 1.47, "r²SCAN": 1.55}, "the_step_across_that_top_in_r²SCAN+rVV10": {"gas's_move_Å": 5.2, "film's_largest_move_Å": 0.1, "smallest_ring_found_that_the_gas_passes_through": "B₇N₇", "top_above_the_minima_on_its_two_sides,_at_the_relaxations'_settings_eV": [0.76, 1.47]}}, "cell 2": {"search": "The potential tried 71 windows and relaxed 13 hops among 20 sites, in 14,241 force calls. The path repeats after 11.0 Å. DFT was run at 4 of its 4 tops, and at 0 of rival paths.", "highest_top": {"energy_above_the_free_gas_eV": {"r²SCAN+rVV10": 0.5, "rev-vdW-DF2": 0.55, "PBE0-D3(BJ)": 0.43, "r²SCAN": 0.61}, "r²SCAN+rVV10": {"it_is": "a converged saddle", "zero-point_energy_above_the_free_gas's_eV": 0.13, "gas's_wavenumbers_per_cm": [210, 400, 610, 850, 4400], "gas's_bonds_Å": [0.742], "nearest_contacts_Å": "H···B 2.16, H···N 2.37, H···B 2.37, H···N 2.39, H···N 2.41, H···N 2.44", "gas's_Bader_charge": 0.0, "from_its_centre_to_the_untouched_film's_nearest_atom_Å": 2.03, "film's_largest_move_Å": "N 0.23", "film's_strain_energy_eV": 0.14, "film's_bonds_changed": "none", "gas's_atoms_from_its_centre_Å": "H 0.04 -0.34 -0.15; H -0.04 0.34 0.15", "film's_atoms_within_4_Å_of_that_centre": "B -0.37 -0.61 2.06; B 1.25 0.33 -2.07; N -0.16 0.40 -2.42; N -1.59 0.16 1.93; N 0.84 0.19 2.41; N 1.85 -0.91 -1.63; B 1.92 -0.61 1.84; B -0.82 1.65 -2.08; N 2.70 -0.24 0.69; N -0.28 -2.05 1.92; B 2.88 -0.42 -0.70; N 0.19 -2.93 -1.21; B 1.31 -2.22 -1.88; N 2.09 1.52 -2.01; B -1.32 1.42 2.67; B -0.76 -0.64 -3.23; N -2.24 1.84 -1.77; B -2.86 -0.46 1.81; N -1.49 -1.77 -2.68; N 0.01 2.81 -2.22; B -1.10 -2.87 -1.85; B -1.58 -2.74 1.80; B 0.97 -2.67 2.47; B -3.21 0.72 -1.86; B 0.63 0.87 3.67; N -1.38 2.79 2.23; N 2.14 -1.88 2.59; B 1.41 2.74 -2.39"}}, "barrier_to_diffusion_eV": {"r²SCAN+rVV10": 0.63, "rev-vdW-DF2": 0.67, "PBE0-D3(BJ)": 0.57, "r²SCAN": 0.62}, "the_step_across_that_top_in_r²SCAN+rVV10": {"gas's_move_Å": 5.7, "film's_largest_move_Å": 0.1, "smallest_ring_found_that_the_gas_passes_through": "B₈N₈", "top_above_the_minima_on_its_two_sides,_at_the_relaxations'_settings_eV": [0.34, 0.64]}}, "cell 3": {"search": "The potential tried 72 windows and relaxed 32 hops among 32 sites, in 24,627 force calls. The path repeats after 10.9 Å. DFT was run at 1 of its 7 tops, and at 2 of rival paths.", "highest_top": {"energy_above_the_free_gas_eV": {"r²SCAN+rVV10": 2.21, "rev-vdW-DF2": 2.2, "PBE0-D3(BJ)": 2.09, "r²SCAN": 2.31}, "r²SCAN+rVV10": {"it_is": "a converged saddle", "zero-point_energy_above_the_free_gas's_eV": 0.19, "gas's_wavenumbers_per_cm": [750, 890, 1000, 1210, 3680], "gas's_bonds_Å": [0.774], "nearest_contacts_Å": "H···N 1.50, H···B 1.63, H···N 1.86, H···B 2.05, H···N 2.07, H···B 2.14", "gas's_Bader_charge": 0.0, "from_its_centre_to_the_untouched_film's_nearest_atom_Å": 1.6, "film's_largest_move_Å": "N 0.26", "film's_strain_energy_eV": 0.61, "film's_bonds_changed": "none", "gas's_atoms_from_its_centre_Å": "H 0.07 -0.29 0.24; H -0.07 0.29 -0.24", "film's_atoms_within_4_Å_of_that_centre": "N 0.06 0.91 -1.60; B 1.50 -1.08 0.31; B -1.40 -1.47 -0.82; N 2.16 0.05 -0.52; N 0.78 -1.33 1.61; N -1.64 -1.39 0.62; B 1.50 0.58 -1.66; B -0.65 -1.53 1.71; B -0.86 0.09 -2.42; B -0.18 2.29 -1.51; N -2.00 -0.61 -1.87; N -0.68 -2.60 -1.34; N 2.30 -2.32 0.05; N 0.62 3.16 -0.62; B -3.03 -1.63 0.89; B 3.58 0.12 -0.15; B 1.70 -1.75 2.70; N 1.98 0.79 -3.05; N -1.16 -1.82 3.04; N -0.33 -0.11 -3.73; B -0.26 3.75 0.41; B 1.61 -3.37 -0.60; N -1.25 2.87 -2.29; B -0.76 -3.84 -0.51"}}, "barrier_to_diffusion_eV": {"r²SCAN+rVV10": 2.38, "rev-vdW-DF2": 2.38, "PBE0-D3(BJ)": 2.25, "r²SCAN": 2.36}}, "cell 4": {"search": "The potential tried 72 windows and relaxed 28 hops among 27 sites, in 19,631 force calls. The path repeats after 10.7 Å. DFT was run at 1 of its 3 tops, and at 2 of rival paths.", "highest_top": {"energy_above_the_free_gas_eV": {"r²SCAN+rVV10": 1.51, "rev-vdW-DF2": 1.5, "PBE0-D3(BJ)": 1.38, "r²SCAN": 1.6}, "r²SCAN+rVV10": {"it_is": "a converged saddle", "zero-point_energy_above_the_free_gas's_eV": 0.18, "gas's_wavenumbers_per_cm": [360, 680, 760, 1090, 4420], "gas's_bonds_Å": [0.735], "nearest_contacts_Å": "H···N 1.93, H···N 2.05, H···B 2.15, H···B 2.15, H···B 2.26, H···B 2.30", "gas's_Bader_charge": -0.05, "from_its_centre_to_the_untouched_film's_nearest_atom_Å": 2.0, "film's_largest_move_Å": "N 0.24", "film's_strain_energy_eV": 0.38, "film's_bonds_changed": "none", "gas's_atoms_from_its_centre_Å": "H -0.14 0.18 -0.29; H 0.14 -0.18 0.29", "film's_atoms_within_4_Å_of_that_centre": "N 0.64 0.91 -1.90; B -2.11 -0.68 -0.21; B -1.17 0.09 1.97; N -0.37 -1.13 2.03; N 1.94 1.29 0.34; B 1.87 0.96 -1.09; N -1.43 -1.94 -0.11; N -2.20 0.13 0.99; B -0.58 -2.18 1.05; B 0.42 -0.41 -2.53; B 2.31 0.26 1.28; B -1.91 0.28 -2.42; N 1.64 0.10 2.65; N -2.81 -0.18 -1.40; N -0.92 -0.68 -2.95; N -1.00 1.33 2.77; B 0.78 -1.09 2.94; B -0.16 1.82 -2.71; B 1.94 2.59 0.99; N 1.44 -1.41 -2.73; N 2.95 0.32 -1.73; B 2.88 -1.93 0.40; B 0.35 1.95 2.90; N 3.42 -0.66 0.95; B 2.76 -1.17 -2.02; N 0.90 2.94 1.92; B -3.27 1.04 1.17; N -1.62 1.69 -2.77; N -0.03 -3.54 1.13; B -2.15 -3.10 -0.59; N 3.07 -2.19 -1.03; N 2.33 -2.89 1.31"}}, "barrier_to_diffusion_eV": {"r²SCAN+rVV10": 1.7, "rev-vdW-DF2": 1.71, "PBE0-D3(BJ)": 1.57, "r²SCAN": 1.69}, "the_step_across_that_top_in_r²SCAN+rVV10": {"gas's_move_Å": 5.5, "film's_largest_move_Å": 0.1, "smallest_ring_found_that_the_gas_passes_through": "B₇N₇", "top_above_the_minima_on_its_two_sides,_at_the_relaxations'_settings_eV": [1.65, 0.89]}}, "cell 5": {"search": "The potential tried 71 windows and relaxed 16 hops among 25 sites, in 13,424 force calls. The path repeats after 11.2 Å. DFT was run at 1 of its 4 tops, and at 1 of rival paths.", "highest_top": {"energy_above_the_free_gas_eV": {"r²SCAN+rVV10": 0.46, "rev-vdW-DF2": 0.46, "PBE0-D3(BJ)": 0.39, "r²SCAN": 0.56}, "r²SCAN+rVV10": {"it_is": "a converged saddle", "zero-point_energy_above_the_free_gas's_eV": 0.12, "gas's_wavenumbers_per_cm": [310, 370, 430, 790, 4370], "gas's_bonds_Å": [0.742], "nearest_contacts_Å": "H···N 1.96, H···N 2.02, H···B 2.59, H···B 2.65, H···B 2.66, H···N 2.74", "gas's_Bader_charge": -0.03, "from_its_centre_to_the_untouched_film's_nearest_atom_Å": 2.15, "film's_largest_move_Å": "N 0.18", "film's_strain_energy_eV": 0.13, "film's_bonds_changed": "none", "gas's_atoms_from_its_centre_Å": "H -0.35 -0.01 0.12; H 0.35 0.01 -0.12", "film's_atoms_within_4_Å_of_that_centre": "N 2.13 0.47 -0.81; N -2.00 -0.48 1.19; N -1.32 0.85 -2.35; B -1.26 -1.16 2.25; N 0.00 -0.66 2.75; B 1.89 0.81 -2.14; B -2.67 -1.30 0.22; B -2.56 0.69 -1.54; B 2.67 1.68 -0.29; B -2.38 0.59 2.02; N -2.91 -0.72 -1.10; N 2.22 -2.09 -0.99; B 2.93 -0.80 -1.17; B -0.17 0.73 3.17; N -1.38 1.43 2.63; N 1.13 1.97 -2.57; B -0.32 1.92 -2.86; B 1.12 -1.55 3.04; N 2.07 2.98 -0.44; B 2.47 -2.70 0.28; B -1.40 -0.15 -3.41; N -2.68 -2.74 0.53; B -2.80 -1.77 -2.10; B 0.60 -3.59 1.64"}}, "barrier_to_diffusion_eV": {"r²SCAN+rVV10": 0.62, "rev-vdW-DF2": 0.61, "PBE0-D3(BJ)": 0.55, "r²SCAN": 0.61}, "the_step_across_that_top_in_r²SCAN+rVV10": {"gas's_move_Å": 5.9, "film's_largest_move_Å": 0.1, "smallest_ring_found_that_the_gas_passes_through": "B₈N₈", "larger_ring_found_around_the_gas_at_the_top": "B₉N₉", "top_above_the_minima_on_its_two_sides,_at_the_relaxations'_settings_eV": [0.53, 0.45]}}}, "notes_on_the_results": {"doubts": ["The gas broke up or bonded to the film in 58 of the learned potential's 938 relaxations to a site, and in r²SCAN+rVV10's runs at 1 of 35 sites and tops. Those runs are left out. Many starts force it into tight places, so that share isn't a likelihood. Such a reaction could hold it more tightly, or carry it through in another form. A path also has to go round any hop in which it reacts, which can make the barrier far higher.", "In r²SCAN+rVV10 the gas reacts with the film on its way down from cell 3's highest top. That top is still counted, but the gas wouldn't stay whole on that path."]}, "run_times": ["r²SCAN+rVV10 relaxation and vibrations of the free gas, in VASP (2 atoms): 198 s on 16 vCPUs (AMD EPYC).", "single points in r²SCAN+rVV10, then rev-vdW-DF2, then r²SCAN, then PBE0-D3(BJ), in VASP, 16 runs (2 to 134 atoms): 162 to 1,982 s each on 16 vCPUs (AMD EPYC, Intel Xeon).", "r²SCAN+rVV10 relaxation of the film alone, in VASP, 7 runs (132 atoms): 157 to 402 s each on 16 vCPUs (AMD EPYC, Intel Xeon).", "the search for sites and paths with the learned potential PET-MAD-S 1.6, 5 runs (134 atoms): 2,969 to 5,145 s each on 16 vCPUs (AMD EPYC, Intel Xeon).", "r²SCAN+rVV10 relaxation of the gas at a site, in VASP, 20 runs (134 atoms): 160 to 534 s each on 16 vCPUs (AMD EPYC, Intel Xeon).", "r²SCAN+rVV10 search for the saddle at a top, in VASP, 15 runs (134 atoms): 242 to 1,215 s each on 16 vCPUs (AMD EPYC, Intel Xeon).", "r²SCAN+rVV10 relaxations from both sides of the highest top, in VASP, 5 runs (134 atoms): 770 to 1,163 s each on 16 vCPUs (AMD EPYC, Intel Xeon).", "single points in r²SCAN+rVV10, in VASP, 10 runs (132 atoms): 165 to 264 s each on 16 vCPUs (AMD EPYC, Intel Xeon).", "r²SCAN+rVV10 vibrations of the gas in the held film, in VASP, 10 runs (134 atoms): 392 to 939 s each on 16 vCPUs (AMD EPYC, Intel Xeon)."]}